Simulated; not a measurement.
{"formula": "Sc4AuZnC2", "space_group": "P-6m2", "property": "optical response and colour of a metal", "method": {"name": "r²SCAN", "program": "dft", "known_error": "In our tests on 21 metals, its reflectance near 633 nm missed the measured one by 4 percentage points in the median, but by 19 to 28 in copper, TiN and AuAl₂, and in an earlier test by 38 in VN."}, "notes": ["The spectrum is that of independent particles, without local fields or spin–orbit coupling. The free electrons' damping isn't calculated, but taken as 0.1 eV. The transitions between bands are smeared by 0.1 eV, and their lifetimes, which would smooth peaks and dips, are left out.", "A reflectance is a flat surface's at normal incidence, and the colour is that of its mirror reflection in daylight. They and ε are means over polarisations. The film is free-standing and has that mean ε, and the sunlight is AM1.5G. The sphere is far smaller than the wavelength, and a value for a range is a mean over photon energy.", "These are the figures of the magnetic order that is given, and can change much with that order. The plasma energy and colour can be far off if the moments are false.", "The lowest plasmon is taken as the first energy at which ε₁ rises through zero with an ε₂ under 2, or under 5 if that zero is sharp. The strongest peak of energy loss can lie far higher. Over 8 eV ε₁ often grazes zero, so the plasmon can be many eV wide, and another zero could have counted. Its energy hasn't been tested against measurement.", "The remaining notes are on the crystal's structure and ground state.", "r²SCAN can give a metal moments that are too large, or that the real one lacks, and can choose the wrong order."], "structure": {"cell": {"a": 3.358, "c": 13.878}, "sites": [["Sc", "2g", 0, 0, 0.3334], ["Sc", "2h", "1/3", "2/3", 0.1575], ["Au", "1a", 0, 0, 0], ["Zn", "1d", "1/3", "2/3", 0.5], ["C", "2i", "2/3", "1/3", 0.2459]], "relaxed_in": "r²SCAN", "starting_structure": "a calculated one from the Open Quantum Materials Database"}, "values": {"unscreened_plasma_energy_of_free_electrons_eV": 3.12, "least_unscreened_plasma_energy_over_polarisations_eV": 1.65, "polarisation_of_plasmon_and_onset": "across c", "lowest_plasmon_eV": 12.4, "interband_onset_eV": null, "reflectance_percent": {"450 nm": 48, "550 nm": 50, "633 nm": 47, "650 nm": 45}, "permittivity_at_633_nm": {"ε1": 8.3, "ε2": 17}, "interband_ε2": {"0.5 eV": 35, "0.75 eV": 41, "1 eV": 21, "1.25 eV": 14, "1.5 eV": 9.8, "2 eV": 18, "3 eV": 9.6, "5 eV": 4.4}, "colour_CIELAB": {"L*": 75, "a*": -1, "b*": 1, "C*": 2}, "sunlight_absorbed_by_an_opaque_piece_percent": 51, "daylight_through_a_10_nm_film_percent": 26, "width_of_hyperbolic_range_eV": 0.05, "absorption_of_a_small_sphere_in_water_um2_per_um3": {"400 to 700 nm": 17, "700 to 1350 nm": 8.1}, "mean_interband_ε2_from_800_to_2500_nm": 25}, "ground_state": {"method": "r²SCAN", "program": "dft", "energy_above_hull_meV_per_atom": 92, "magnetic_order": "ferromagnetic"}, "notes_on_the_results": {"notes": ["The free electrons' plasma energy is 3.12 eV (3.6 across c and 1.7 along c). The plasmon is given for light polarised across c, where the crystal conducts best. That polarisation's ε₁ first rises through zero at 0.58 eV, but with an ε₂ of 43 that is too damped to count as a plasmon. The lowest zero that is sharp, or has little loss, is the plasmon at 12.40 eV. By axis, the lowest plasmons are: none under 8 eV (a zero at 0.58 eV is too damped) across c and 4.76 eV (a zero at 0.22 eV is too damped) along c.", "Up to 8 eV, the mean ε₂ of the transitions between bands has local peaks of 41 at 0.7 eV, 18 at 2.1 eV and 7.7 at 5.9 eV. For light polarised across c, the ε₂ of the transitions between bands is already over 1 at 0.3 eV, the lowest energy that is looked at, so no onset is given. A clear window, in which it stays under 1 just above the plasmon, is looked for only where the plasmon lies under 5 eV.", "At 633 nm, depending on the polarisation, it reflects 49% across c and 42% along c, a contrast of 7 points.", "Between 0.5 and 5 eV, a small sphere of it in water absorbs with its most prominent peak at 4.76 eV, where its cross-section for each volume is 77 μm² per μm³ and ε is −1.3 + 5.5i for the polarisation that absorbs most. The sphere's plasmon needs ε₁ near −3.5 and a small ε₂.", "From 0.32 eV to 0.37 eV the crystal is hyperbolic: ε₁ is negative for one polarisation and positive for another, and in both larger in size than ε₂. The loss matters least at 0.35 eV, where ε is −56 + 50i across c and 33 + 30i along c. Its lower end is set by the positive ε₁, and just beyond it ε is 27 + 27i along c. Its upper end is set by the negative ε₁, and just beyond it ε is −42 + 45i across c."]}, "run_times": {"this_property": ["r²SCAN single point with independent-particle optics (8 atoms, 900 k-points, 104 bands, k·p interpolation between the k-points, spin-polarised): 3.2 min on 4 vCPUs (AMD EPYC)."]}}